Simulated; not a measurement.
{"material": "amorphous Zr₆₈La₃₂ oxynitride with 29% N", "family": "amorphous high-κ oxides", "design": {"base": "Zr", "second": "La", "second_percent": 32, "third": null, "third_percent": 0, "fourth": null, "fourth_percent": 0, "nitrogen": 29}, "nominal_atomic_percent": {"La": 12.27, "N": 17.88, "O": 43.77, "Zr": 26.08}, "method": "The learned potential PET-MAD-S 1.6 cooled 6 melts of about 100 atoms (starting temperature 4100 to 4500 K) at 90 to 98 K/ps, with its pressure corrected to DFT's, to 45% of their starting temperature, and then to 300 K in a few ps. r²SCAN+rVV10 then relaxed each glass's atoms and volume at 0 K. Springs kept the hot anions from pairing. So fast a quench leaves more disorder than a real glass has, and the composition may really crystallise or unmix. VASP then calculated the cells in r²SCAN+rVV10 at one k-point, without spin. A cell counts as relaxed if no force is over 0.15 eV/Å. A learned potential proposes how the ions follow a strain or a field, and directions in which it slides are pinned. That can leave one cell's modulus a fifth too high. The moduli are Voigt's averages, an upper bound. Neighbours are counted within 1.32 times the cation's usual distance to its three nearest anions, and their means are over the cations. The mean bond length averages each kind of bond's median. The formation energy is from the elements' crystals and molecules, whose runs had their own cutoff and k-meshes, with no correction. The electrons' responses are plain r²SCAN's. The spectrum is of independent electrons on a finer mesh, with the empty bands raised by HSE06's shift. Tauc's line is fitted where α is 30,000 to 200,000 per cm, and no gap is given where it ends well below the cells' lowest transitions. The index is at 633 nm, from ε∞ in a finite field, with that spectrum's dispersion.", "check_against_measurements": {"summary": "Against measurements on dense films and bulk glasses of oxides and oxynitrides, this method's mean error, and its root-mean-square error in a change, were: density 1% low and 5% (45 cases); Young's modulus 18% low and 21% (29 cases); index 1% high and 3% (34 cases); dielectric constant κ 3% low and 37% (76 cases); Tauc gap 13% low and 23% (31 cases, and 1 with no value). Over amorphous materials of all sorts, they were 1% high and 2% for 50 bond lengths, and 1% high and 13% for 53 coordination numbers. No formation energy or thermal conductivity was compared.", "properties": {"density": {"bar": "met", "least_change_taken_as_resolved": "12%"}, "Young's modulus": {"bar": "missed, with an error in a change of 21% (23% among films), against a bar of 11% and 64% for predicting no change", "least_change_taken_as_resolved": "26%"}, "refractive index": {"bar": "missed, with an error in a change of 4.1% among films, against a bar of 3.5% and 19% for predicting no change", "least_change_taken_as_resolved": "7%"}, "dielectric constant κ": {"bar": "missed, with an error in a change of 37% (45% among films), against a bar of 15% and 90% for predicting no change", "least_change_taken_as_resolved": "57%"}, "Tauc gap": {"bar": "missed, with an error in a change of 23%, against a bar of 9% and 39% for predicting no change", "least_change_taken_as_resolved": "26%"}, "mean bond length": {"bar": "missed, with an error in a change of 2.7% among films, against a bar of 2% and 22% for predicting no change", "least_change_taken_as_resolved": "4%"}, "mean coordination number": {"bar": "missed, with an error in a change of 13% (15% among films), against a bar of 10% and 69% for predicting no change", "least_change_taken_as_resolved": "17%"}}}, "known_limit": "In the comparison with measurements, five of nine films with much La or Zr had a calculated κ of 1.6 to 1.8 times the measured one, though two of LaLuO₃ had a third too little. So a rise in κ that comes from adding either may not be real.", "density_g_per_cm3": {"mean": 5.71, "standard_error": 0.059, "cells": 6}, "youngs_modulus_gpa": {"mean": 114.95, "standard_error": 5.884, "cells": 6}, "refractive_index": {"mean": 2.362, "standard_error": 0.021, "cells": 4}, "static_dielectric_constant": {"mean": 26.581, "standard_error": 0.481, "cells": 4}, "tauc_gap_ev": {"mean": 3.416, "standard_error": 0.082, "cells": 4}, "mean_coordination": {"mean": 6.074, "standard_error": 0.069, "cells": 6}, "mean_bond_length_angstrom": {"mean": 2.266, "standard_error": 0.003, "cells": 6}, "formation_energy_ev_per_atom": {"mean": -3.06, "standard_error": 0.009, "cells": 6}, "reuss_lower_bound_on_youngs_modulus_gpa": 105.695, "neighbours": {"La": {"N": {"number": 1.507, "median_distance_angstrom": 2.576}, "O": {"number": 5.219, "median_distance_angstrom": 2.474}}, "N": {"La": {"number": 1.028, "median_distance_angstrom": 2.576}, "Zr": {"number": 3.037, "median_distance_angstrom": 2.14}}, "O": {"La": {"number": 1.46, "median_distance_angstrom": 2.474}, "Zr": {"number": 2.203, "median_distance_angstrom": 2.14}}, "Zr": {"N": {"number": 2.083, "median_distance_angstrom": 2.14}, "O": {"number": 3.686, "median_distance_angstrom": 2.14}}}, "spectrum": {"note": "Near and below the gap it includes the defect states that so fast a quench leaves.", "photon_energy_ev": [2.4, 2.9, 3.4, 3.9, 4.4, 4.9, 5.4, 5.9, 6.4], "epsilon_2": [0.0, 0.0, 0.052, 0.474, 1.723, 3.055, 4.1, 4.927, 5.378]}, "notes_on_the_results": {"remarks": ["HSE06's highest filled and lowest empty levels at Γ, which may be a defect's, lie 3.37, 3.27, 3.89, 3.42 eV apart in the cells. It puts the six levels on each side of the gap 0.85 eV further apart, on average, than r²SCAN does.", "Tauc's line is fitted to the cells' mean r²SCAN spectrum of independent electrons, raised by that much, where α is 30,000 to 200,000 cm⁻¹. α first reaches 10,000 cm⁻¹ at 3.65 eV and 100,000 cm⁻¹ at 4.25 eV.", "The cells' own indices are 2.389, 2.383, 2.300, 2.376, and those cells' mean density is 5.764 g/cm³."]}, "run_times": ["melt and quench on the learned potential PET-MAD-S 1.6 (with VASP's single points, to correct its pressure), 6 runs (99 to 102 atoms): 6,234 to 9,965 s each on 4 vCPUs (AMD EPYC).", "r²SCAN+rVV10 relaxation in VASP, 6 runs (99 to 102 atoms): 505 to 1,057 s each on 16 vCPUs (AMD EPYC, Intel Xeon).", "r²SCAN response to a field in VASP, 4 runs (99 atoms): 2,167 to 4,579 s each on 16 vCPUs (AMD EPYC, Intel Xeon).", "r²SCAN+rVV10 force constants in VASP, 4 runs (99 atoms): 617 to 1,256 s each on 16 vCPUs (AMD EPYC, Intel Xeon).", "r²SCAN+rVV10 elastic constants in VASP, 6 runs (99 to 102 atoms): 1,134 to 2,799 s each on 16 vCPUs (AMD EPYC).", "HSE06 levels in VASP, 4 runs (99 atoms): 393 to 650 s each on 16 vCPUs (AMD EPYC, Intel Xeon).", "r²SCAN optical spectrum in VASP, 4 runs (99 atoms): 1,214 to 1,854 s each on 16 vCPUs (AMD EPYC, Intel Xeon)."]}